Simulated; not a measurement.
{"formula": "KCrO3Cl", "space_group": "P2_1/c", "property": "phonon spectrum", "method": {"name": "harmonic phonons by finite displacements in r²SCAN", "program": "The DFT code for the forces and phonopy 4.13 for the interpolation, with our own scripts for the force constants and sums", "known_error": "In our tests of r²SCAN on insulators without moments, the highest optical frequency at Γ, without any longitudinal shift, was typically 1.3% from the measured one (91 crystals) and the entropy at 298 K 1.2% (62), with nine in ten within about 6 and 4%, but one soft polar mode was 30% too low."}, "notes": ["The force constants are from frozen waves at 8 distinct wavevectors, on a superlattice that is at least 14 Å across.", "The LO–TO splitting is from Born charges and ε∞ found by perturbation theory with r²SCAN.", "The optical frequencies at Γ are without the shift of the longitudinal modes.", "The sums over the modes are given whether or not the crystal survives to each temperature, and leave out anharmonicity and thermal expansion.", "An instability between the calculated wavevectors could be missed, as could a weak one to a uniform strain.", "The Debye temperature is that of a Debye spectrum with the same mean frequency, and can lie far from the usual one, which rests on the sound waves.", "The dispersion's lines are in the reciprocal axes of the conventional cell, and run from Γ up to the wave that doubles the primitive cell. A point with * is interpolated, which is least sure for the lowest branches, and can make a real mode imaginary. At ζ = 0 the longitudinal modes have their shift for that direction.", "Wavevectors q are in the reciprocal axes of the conventional cell.", "The remaining notes are on the crystal's structure and ground state.", "In a chromate or an alkali metal's vanadate, the gap in r²SCAN can be too wide, as four were by 15 to 23% in our tests."], "caution": "Some of these results are doubtful; see the notes after them.", "values": {"has_imaginary_modes": null, "highest_frequency_cm-1": 1045, "optical_frequencies_at_gamma_cm-1": [28, 40, 41, 44, 55, 58, 63, 66, 70, 70, 75, 78, 80, 80, 82, 84, 85, 87, 88, 94, 97, 99, 100, 103, 106, 128, 128, 131, 135, 140, 140, 141, 143, 219, 221, 225, 226, 230, 243, 246, 250, 316, 324, 328, 329, 383, 383, 390, 390, 400, 401, 402, 406, 471, 472, 478, 486, 975, 976, 978, 984, 987, 999, 1002, 1004, 1008, 1018, 1024, 1027], "highest_longitudinal_frequency_at_gamma_cm-1": 1045, "frequencies_at_zone_boundary_cm-1": {"q = (1/2, 0, 0)": [13, 17, 38, 40, 43, 44, 45, 57, 60, 66, 66, 74, 76, 76, 77, 77, 78, 80, 82, 85, 86, 87, 93, 94, 96, 103, 107, 119, 128, 132, 132, 133, 139, 140, 141, 143, 219, 220, 224, 226, 231, 243, 247, 252, 320, 322, 324, 331, 383, 383, 390, 392, 400, 401, 401, 406, 470, 480, 485, 489, 975, 976, 984, 987, 991, 1002, 1003, 1004, 1010, 1022, 1024, 1025], "q = (0, 1/2, 0)": [15, 15, 39, 39, 44, 44, 60, 60, 61, 61, 68, 68, 71, 71, 78, 78, 86, 86, 88, 88, 94, 94, 98, 98, 99, 99, 112, 112, 119, 119, 136, 136, 139, 139, 149, 149, 219, 219, 228, 228, 236, 236, 246, 246, 322, 322, 327, 327, 384, 384, 389, 389, 401, 401, 403, 403, 476, 476, 482, 482, 977, 977, 981, 981, 995, 995, 1007, 1007, 1011, 1011, 1039, 1039], "q = (1/2, 1/2, 0)": [25, 25, 41, 41, 47, 47, 59, 59, 60, 60, 72, 72, 72, 72, 77, 77, 82, 82, 88, 88, 94, 94, 96, 96, 103, 103, 113, 113, 119, 119, 138, 138, 140, 140, 145, 145, 217, 217, 228, 228, 237, 237, 248, 248, 323, 323, 328, 328, 383, 383, 390, 390, 401, 401, 403, 403, 472, 472, 485, 485, 974, 974, 979, 979, 996, 996, 1008, 1008, 1011, 1011, 1033, 1033], "q = (0, 0, 1/2)": [33, 33, 36, 36, 55, 55, 57, 57, 60, 60, 65, 65, 70, 70, 74, 74, 81, 81, 88, 88, 92, 92, 97, 97, 100, 100, 104, 104, 125, 125, 128, 128, 139, 139, 150, 150, 222, 222, 225, 225, 236, 236, 249, 249, 320, 320, 329, 329, 385, 385, 386, 386, 403, 403, 404, 404, 471, 471, 483, 483, 976, 976, 982, 982, 989, 989, 1011, 1011, 1016, 1016, 1041, 1041], "q = (1/2, 0, 1/2)": [37, 37, 49, 49, 51, 51, 54, 54, 67, 67, 72, 72, 75, 75, 75, 75, 80, 80, 85, 85, 89, 89, 96, 96, 100, 100, 104, 104, 123, 123, 129, 129, 139, 139, 143, 143, 221, 221, 225, 225, 237, 237, 250, 250, 320, 320, 328, 328, 385, 385, 386, 386, 402, 402, 405, 405, 475, 475, 484, 484, 976, 976, 978, 978, 993, 993, 1010, 1010, 1020, 1020, 1030, 1030], "q = (0, 1/2, 1/2)": [38, 38, 45, 45, 52, 52, 56, 56, 69, 69, 72, 72, 75, 75, 78, 78, 88, 88, 88, 88, 96, 96, 98, 98, 103, 103, 107, 107, 120, 120, 122, 122, 136, 136, 147, 147, 223, 223, 224, 224, 237, 237, 247, 247, 322, 322, 326, 326, 385, 385, 388, 388, 402, 402, 402, 402, 474, 474, 482, 482, 978, 978, 979, 979, 996, 996, 999, 999, 1015, 1015, 1044, 1044], "q = (1/2, 1/2, 1/2)": [49, 49, 52, 52, 55, 55, 59, 59, 64, 64, 67, 67, 77, 77, 81, 81, 87, 87, 89, 89, 90, 90, 96, 96, 102, 102, 109, 109, 120, 120, 123, 123, 140, 140, 143, 143, 222, 222, 223, 223, 238, 238, 249, 249, 321, 321, 329, 329, 386, 386, 387, 387, 402, 402, 402, 402, 472, 472, 485, 485, 977, 977, 977, 977, 996, 996, 999, 999, 1018, 1018, 1038, 1038]}, "dispersion_cm-1": {"(ζ, 0, 0)": {"ζ = 0": [0, 0, 0, 28, 41, 41, 44, 55, 63, 63, 66, 69, 70, 75, 78, 80, 80, 82, 84, 87, 88, 93, 94, 97, 100, 103, 106, 126, 128, 128, 131, 135, 140, 141, 141, 143, 219, 221, 225, 226, 230, 243, 246, 250, 316, 324, 328, 330, 383, 383, 390, 390, 400, 401, 402, 406, 472, 478, 486, 488, 975, 978, 984, 987, 989, 999, 1003, 1004, 1008, 1024, 1027, 1027], "ζ = 1/4*": [9, 17, 26, 29, 42, 42, 50, 56, 59, 60, 69, 70, 72, 75, 79, 79, 81, 83, 84, 84, 88, 91, 91, 96, 97, 103, 107, 122, 128, 131, 132, 134, 140, 141, 141, 143, 219, 221, 224, 226, 231, 243, 247, 251, 317, 323, 327, 330, 383, 383, 390, 391, 400, 401, 402, 406, 471, 479, 486, 489, 975, 977, 984, 987, 990, 1001, 1003, 1004, 1009, 1023, 1025, 1026], "ζ = 1/2": [13, 17, 38, 40, 43, 44, 45, 57, 60, 66, 66, 74, 76, 76, 77, 77, 78, 80, 82, 85, 86, 87, 93, 94, 96, 103, 107, 119, 128, 132, 132, 133, 139, 140, 141, 143, 219, 220, 224, 226, 231, 243, 247, 252, 320, 322, 324, 331, 383, 383, 390, 392, 400, 401, 401, 406, 470, 480, 485, 489, 975, 976, 984, 987, 991, 1002, 1003, 1004, 1010, 1022, 1024, 1025]}, "(0, ζ, 0)": {"ζ = 0": [0, 0, 0, 28, 41, 41, 44, 55, 58, 63, 66, 69, 70, 75, 78, 80, 80, 82, 84, 85, 87, 89, 94, 97, 99, 100, 103, 106, 128, 128, 135, 139, 140, 140, 143, 172, 219, 221, 225, 226, 230, 243, 246, 250, 316, 324, 328, 329, 383, 383, 390, 390, 400, 401, 403, 406, 471, 478, 478, 486, 975, 976, 978, 984, 987, 1002, 1004, 1008, 1014, 1018, 1027, 1042], "ζ = 1/4*": [17, 19, 23, 36, 41, 47, 52, 55, 62, 64, 65, 67, 71, 72, 79, 80, 83, 85, 86, 87, 88, 92, 92, 98, 98, 101, 107, 110, 124, 124, 133, 138, 140, 141, 144, 164, 219, 220, 227, 227, 232, 241, 246, 249, 318, 325, 326, 329, 383, 383, 390, 390, 401, 401, 402, 405, 473, 477, 479, 485, 976, 977, 978, 984, 988, 1002, 1005, 1006, 1013, 1014, 1033, 1042], "ζ = 1/2": [15, 15, 39, 39, 44, 44, 60, 60, 61, 61, 68, 68, 71, 71, 78, 78, 86, 86, 88, 88, 94, 94, 98, 98, 99, 99, 112, 112, 119, 119, 136, 136, 139, 139, 149, 149, 219, 219, 228, 228, 236, 236, 246, 246, 322, 322, 327, 327, 384, 384, 389, 389, 401, 401, 403, 403, 476, 476, 482, 482, 977, 977, 981, 981, 995, 995, 1007, 1007, 1011, 1011, 1039, 1039]}, "(0, 0, ζ)": {"ζ = 0": [0, 0, 0, 28, 41, 41, 44, 55, 59, 63, 66, 69, 70, 76, 78, 80, 80, 82, 84, 85, 87, 88, 94, 97, 100, 100, 103, 108, 128, 130, 131, 135, 140, 141, 143, 165, 219, 221, 225, 226, 230, 243, 246, 250, 316, 324, 328, 329, 383, 383, 390, 390, 400, 401, 402, 406, 471, 472, 478, 486, 975, 976, 978, 984, 987, 999, 1004, 1008, 1018, 1024, 1027, 1045], "ζ = 1/4*": [16, 19, 38, 40, 45, 46, 47, 55, 59, 59, 63, 67, 73, 74, 75, 77, 81, 83, 86, 86, 89, 92, 93, 98, 99, 101, 102, 106, 127, 128, 130, 133, 139, 140, 143, 160, 220, 222, 224, 226, 232, 240, 247, 250, 317, 323, 328, 329, 384, 384, 388, 389, 401, 402, 403, 406, 471, 471, 480, 485, 975, 976, 979, 984, 987, 995, 1007, 1011, 1017, 1019, 1034, 1044], "ζ = 1/2": [33, 33, 36, 36, 55, 55, 57, 57, 60, 60, 65, 65, 70, 70, 74, 74, 81, 81, 88, 88, 92, 92, 97, 97, 100, 100, 104, 104, 125, 125, 128, 128, 139, 139, 150, 150, 222, 222, 225, 225, 236, 236, 249, 249, 320, 320, 329, 329, 385, 385, 386, 386, 403, 403, 404, 404, 471, 471, 483, 483, 976, 976, 982, 982, 989, 989, 1011, 1011, 1016, 1016, 1041, 1041]}}, "density_of_states": {"bin_width_cm-1": 100, "percent_of_modes": [35, 15, 11, 11, 11, 0, 0, 0, 0, 8, 9]}, "mean_frequency_cm-1": 325, "mean_frequency_by_element_cm-1": {"K": 107, "Cr": 415, "Cl": 163, "O": 421}, "debye_temperature_of_the_mean_frequency_K": 623, "widest_gap_cm-1": 485, "branch_groups": [{"branches": 36, "range_cm-1": [0, 172], "kinetic_energy_percent": {"K": 33, "O": 31, "Cl": 22, "Cr": 14}}, {"branches": 8, "range_cm-1": [217, 252], "kinetic_energy_percent": {"O": 72, "Cl": 16, "Cr": 12}}, {"branches": 4, "range_cm-1": [316, 331], "kinetic_energy_percent": {"O": 57, "Cl": 43}}, {"branches": 4, "range_cm-1": [383, 392], "kinetic_energy_percent": {"O": 88, "Cr": 12}}, {"branches": 4, "range_cm-1": [400, 406], "kinetic_energy_percent": {"O": 87, "Cr": 13}}, {"branches": 4, "range_cm-1": [470, 489], "kinetic_energy_percent": {"Cr": 51, "Cl": 27, "O": 22}}, {"branches": 12, "range_cm-1": [974, 1045], "kinetic_energy_percent": {"O": 75, "Cr": 25}}], "zero_point_energy_meV_per_atom": 60.4, "vibrational_free_energy_meV_per_atom": {"50 K": 59, "100 K": 55, "200 K": 36, "298 K": 9, "600 K": -110, "1000 K": -324}, "vibrational_entropy_J_per_K_mol_atoms": {"50 K": 5.1, "100 K": 12.2, "200 K": 22.7, "298 K": 30.0, "600 K": 45.0, "1000 K": 57.0}, "isochoric_heat_capacity_J_per_K_mol_atoms": {"50 K": 7.8, "100 K": 12.7, "200 K": 17.3, "298 K": 19.7, "600 K": 22.9, "1000 K": 24.1}, "isochoric_specific_heat_at_298_K_J_per_g_K": 0.676, "mean_on_site_force_constant_N_per_m": {"K": 30, "Cr": 953, "Cl": 96, "O": 286}, "rms_displacement_along_one_axis_at_298_K_Å": null, "rms_displacement_along_one_axis_at_0_K_Å": null, "rms_displacement_by_axis_at_298_K_Å": null}, "structure": {"cell": {"a": 8.099, "b": 7.273, "c": 7.732, "beta": 93.12}, "sites": [["K", "4e", 0.1737, 0.1433, 0.141], ["Cr", "4e", 0.2214, 0.623, 0.1368], ["Cl", "4e", 0.4485, 0.7193, 0.6533], ["O", "4e", 0.0709, 0.7336, 0.619], ["O", "4e", 0.2089, 0.5026, 0.3087], ["O", "4e", 0.2213, 0.0105, 0.4726]], "relaxed_in": "r²SCAN", "starting_structure": "a measured one from the Crystallography Open Database"}, "ground_state": {"method": "r²SCAN", "program": "dft", "energy_above_hull_meV_per_atom": 9, "magnetic_order": "none"}, "notes_on_the_results": {"notes": ["The mode of 15 cm⁻¹ at q = (0, 1/2, 0) is within the calculation's noise of zero, and so might be imaginary.", "The zone's boundary is listed only where a wave doubles the cell. The softest mode there has 30% of its kinetic energy on Cr, 30% on O, 25% on K and 15% on Cl, and moves the atoms mostly along c.", "A mode at Γ or on the zone's boundary is too soft, beside the calculation's noise, to be sure of its frequency or that it's real, so the displacements are unsettled and may be far off, and the sums at 50 to 200 K are less sure than the rest."]}, "run_times": {"this_property": ["r²SCAN single point (24 atoms, 32 k-points): 29 s on 4 vCPUs (AMD EPYC).", "r²SCAN single point, 162 runs: from 9 s (24 atoms, 32 k-points) to 28 s (48 atoms, 16 k-points) on 16 vCPUs (AMD EPYC), summing to 50 min.", "r²SCAN DFPT permittivity and Born charges with their ground state (24 atoms, 24 k-points, further k-points of its own for the field's response): 20 s on 16 vCPUs (AMD EPYC).", "phonopy, phonon spectrum and thermal properties from given force constants (24 atoms): 6 s on 4 vCPUs (AMD EPYC).", "phonopy, phonon density of states from given force constants (24 atoms): 3 s on 4 vCPUs (AMD EPYC).", "phonopy, phonon dispersion from given force constants (24 atoms): 2 s on 4 vCPUs (AMD EPYC).", "Together these used 13 vCPU-hours."]}}